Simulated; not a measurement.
{"film": "amorphous In–Ga oxide (In:Ga = 1:2)", "defect": "none", "method": "Plane-wave PAW DFT in VASP 6.6.1, with the potentials In_d, Ga_d_GW, Zn, O and H, at 450 eV, in a periodic amorphous cell of about 72 metal atoms, made self-consistent at the one k-point (¼, ¼, ¼). Each run begins with a rough one in PBEsol, which in a charged cell gives a BRMIX warning, as it starts from neutral atoms. Every run is a single point at a structure that r²SCAN relaxed in our DFT code, in a cell that a learned potential had quenched. The O K edge is the absorption of X-rays by one O's 1s electron, in the dipole approximation, as the mean of three polarisations. The cell is made self-consistent, without spin, with a whole 1s electron or half of one taken from that O and from the cell, in the meta-GGA r²SCAN or LAK. With that density held, the empty levels are found at four special k-points. A line's energy is its level, plus the cost in total energy of the whole hole in the same functional, plus one constant for each method, which puts crystalline ZnO's highest peak at 537.6 eV, the median of seven published spectra, which span 1.1 eV. Lines are Gaussians, 1 eV wide at half height, and there are no vibrations or excitations of a second electron. Everything is for 528 to 548 eV. The edge is where the cross-section first reaches 0.25 Mb, the mean energy is weighted by it, and a peak is a maximum that stands out by 3% of the highest. An initial-state shift is the depth of r²SCAN's 1s level with no hole, less the mean in the perfect cell. The O were drawn at random. In, Ga and Zn count as bonded to O within 2.65, 2.35 and 2.5 Å, and to H within 2.45, 2.2 and 2.25, and H to O within 1.3.", "film's_making": "The film is modelled by 8 cubic, periodic and stoichiometric cells of 180 atoms, with no surface and no hydrogen of their own. A learned potential cooled each from a melt, at 10 K/ps from 1,900 to 700 K, at no pressure. r²SCAN relaxed the cells to zero pressure, though a cube keeps a shear stress of about 1 GPa, and aged them: it put a vacancy (neutral, and +2) or a proton at each O, or a hydride beside each metal atom, relaxed, undid that and relaxed again, and kept any form that was over 0.04 eV lower with no O–O or metal–metal bond. A wider search can still find lower ones. A sputtered or ALD film isn't made so, and its structure may differ.", "known_errors": "At three sites in r²SCAN with a whole hole, a 3×3×3 mesh in place of the four k-points changed the cross-section by 1% on average, and moved the edge and peaks by at most 0.1 eV, though a faint peak can come or go. No larger cell was tried, and no second code has repeated a spectrum.", "lab_check": "Six measured peaks of crystalline β-Ga₂O₃, In₂O₃ and Mg(OH)₂ were compared with our nearest ones. On the scale that we had fixed beforehand, from the highest peaks of ZnO and MgO, r²SCAN's with a whole hole were 1.0 eV off on average, or 30% of the peaks' spacing, which misses our bar of 15%. That matched different peaks of MgO, so after seeing the spectra we set the scale here on ZnO alone. On it the miss is 0.5 eV (15%) with a whole hole in either functional, which is no fresh test. Half a hole does as well on the oxides, but gives no separate first peak in the hydroxide. The heights weren't checked, and we found no measured spectrum of a film like these or of a defect.", "series": "O K edges: perfect cells of amorphous In–Ga oxide (In:Ga = 1:2)", "cell": {"name": "cell 2", "atoms": "In24 Ga48 O108", "side_Å": 13.1, "film's_density_g/cm³": 5.82}, "atoms": [{"O": "atom 86", "neighbours_(and_how_many_O_each_metal_has)": "Ga at 1.98 Å (5 O), In at 2.13 Å (5 O), Ga at 2.14 Å (6 O), In at 2.22 Å (6 O)", "initial-state_shift_in_r²SCAN_eV": 0.2, "cross-section_in_Mb_at_every_0.5_eV_from_528_eV": {"r²SCAN, whole hole": "0.00 0.00 0.00 0.00 0.00 0.01 0.05 0.13 0.25 0.48 0.75 0.87 0.89 0.88 0.90 0.89 0.82 0.75 0.79 0.92 0.98 0.83 0.62 0.50 0.48 0.48 0.47 0.47 0.45 0.41 0.38 0.37 0.36 0.35 0.35 0.33 0.33 0.33 0.32 0.33 0.34"}, "peaks_in_eV_(and_Mb)": {"r²SCAN, whole hole": "535.2 (0.90), 537.9 (0.99)", "r²SCAN, half a hole": "535.2 (0.99), 538.0 (1.14)", "LAK, whole hole": "533.7 (0.89), 535.3 (0.90), 537.9 (0.94)"}, "edge_eV": {"r²SCAN, whole hole": 531.99, "r²SCAN, half a hole": 531.87, "LAK, whole hole": 532.0}, "mean_energy_eV": {"r²SCAN, whole hole": 538.46, "r²SCAN, half a hole": 538.72, "LAK, whole hole": 538.45}}, {"O": "atom 80", "neighbours_(and_how_many_O_each_metal_has)": "Ga at 1.80 Å (5 O), Ga at 1.89 Å (6 O), In at 2.14 Å (6 O)", "initial-state_shift_in_r²SCAN_eV": -0.66, "cross-section_in_Mb_at_every_0.5_eV_from_528_eV": {"r²SCAN, whole hole": "0.00 0.00 0.00 0.00 0.00 0.01 0.02 0.06 0.14 0.26 0.42 0.56 0.79 1.06 1.09 0.89 0.72 0.75 0.74 0.69 0.63 0.68 0.80 0.81 0.73 0.66 0.61 0.58 0.58 0.54 0.48 0.42 0.40 0.41 0.41 0.39 0.38 0.36 0.34 0.37 0.41"}, "peaks_in_eV_(and_Mb)": {"r²SCAN, whole hole": "534.8 (1.12), 536.7 (0.76), 539.3 (0.82)", "r²SCAN, half a hole": "535.0 (1.04), 539.4 (0.90)", "LAK, whole hole": "534.8 (1.11), 539.3 (0.80)"}, "edge_eV": {"r²SCAN, whole hole": 532.45, "r²SCAN, half a hole": 532.5, "LAK, whole hole": 532.45}, "mean_energy_eV": {"r²SCAN, whole hole": 539.11, "r²SCAN, half a hole": 539.55, "LAK, whole hole": 539.13}}, {"O": "atom 85", "neighbours_(and_how_many_O_each_metal_has)": "Ga at 1.92 Å (4 O), In at 2.05 Å (5 O), In at 2.14 Å (6 O)", "initial-state_shift_in_r²SCAN_eV": -0.51, "cross-section_in_Mb_at_every_0.5_eV_from_528_eV": {"r²SCAN, whole hole": "0.00 0.00 0.00 0.00 0.01 0.04 0.13 0.30 0.51 0.64 0.72 0.79 0.85 0.81 0.67 0.59 0.59 0.62 0.63 0.61 0.65 0.73 0.80 0.82 0.72 0.57 0.48 0.42 0.36 0.32 0.32 0.35 0.41 0.46 0.44 0.40 0.39 0.37 0.37 0.40 0.41"}, "peaks_in_eV_(and_Mb)": {"r²SCAN, whole hole": "534.1 (0.85), 539.3 (0.82), 544.6 (0.47)", "r²SCAN, half a hole": "534.3 (0.87), 536.7 (0.75), 539.4 (1.16), 544.4 (0.52)", "LAK, whole hole": "534.2 (0.85), 539.4 (0.78), 544.6 (0.47)"}, "edge_eV": {"r²SCAN, whole hole": 531.37, "r²SCAN, half a hole": 531.43, "LAK, whole hole": 531.31}, "mean_energy_eV": {"r²SCAN, whole hole": 538.64, "r²SCAN, half a hole": 538.86, "LAK, whole hole": 538.63}}, {"O": "atom 100", "neighbours_(and_how_many_O_each_metal_has)": "Ga at 1.86 Å (5 O), In at 2.01 Å (5 O), In at 2.21 Å (5 O)", "initial-state_shift_in_r²SCAN_eV": -0.26, "cross-section_in_Mb_at_every_0.5_eV_from_528_eV": {"r²SCAN, whole hole": "0.00 0.00 0.00 0.00 0.01 0.06 0.15 0.26 0.49 0.67 0.63 0.60 0.79 1.05 0.92 0.70 0.67 0.62 0.62 0.68 0.71 0.62 0.53 0.53 0.58 0.59 0.56 0.52 0.46 0.42 0.41 0.38 0.34 0.30 0.27 0.25 0.25 0.30 0.35 0.36 0.34"}, "peaks_in_eV_(and_Mb)": {"r²SCAN, whole hole": "532.6 (0.68), 534.6 (1.06), 537.8 (0.71), 540.3 (0.60)", "r²SCAN, half a hole": "532.4 (0.63), 535.2 (1.03), 538.0 (0.85), 540.7 (0.74)", "LAK, whole hole": "532.6 (0.69), 534.5 (0.99), 537.5 (0.71), 540.1 (0.56)"}, "edge_eV": {"r²SCAN, whole hole": 531.48, "r²SCAN, half a hole": 531.37, "LAK, whole hole": 531.44}, "mean_energy_eV": {"r²SCAN, whole hole": 538.35, "r²SCAN, half a hole": 538.6, "LAK, whole hole": 538.28}}, {"O": "atom 177", "neighbours_(and_how_many_O_each_metal_has)": "Ga at 2.03 Å (5 O), In at 2.08 Å (5 O), In at 2.11 Å (6 O), Ga at 2.12 Å (6 O)", "initial-state_shift_in_r²SCAN_eV": -0.45, "cross-section_in_Mb_at_every_0.5_eV_from_528_eV": {"r²SCAN, whole hole": "0.00 0.00 0.00 0.00 0.01 0.05 0.12 0.21 0.33 0.46 0.62 0.74 0.82 0.82 0.83 0.84 0.68 0.50 0.40 0.40 0.47 0.60 0.74 0.83 0.88 0.89 0.90 0.84 0.69 0.57 0.49 0.45 0.46 0.46 0.40 0.36 0.36 0.35 0.33 0.32 0.29"}, "peaks_in_eV_(and_Mb)": {"r²SCAN, whole hole": "535.3 (0.85), 540.9 (0.90)", "r²SCAN, half a hole": "535.4 (0.96), 541.1 (1.16)", "LAK, whole hole": "535.4 (0.83), 540.7 (0.86)"}, "edge_eV": {"r²SCAN, whole hole": 531.68, "r²SCAN, half a hole": 531.57, "LAK, whole hole": 531.62}, "mean_energy_eV": {"r²SCAN, whole hole": 539.03, "r²SCAN, half a hole": 539.32, "LAK, whole hole": 539.03}}, {"O": "atom 147", "neighbours_(and_how_many_O_each_metal_has)": "Ga at 1.81 Å (4 O), Ga at 1.87 Å (6 O), Ga at 1.93 Å (5 O)", "initial-state_shift_in_r²SCAN_eV": -0.02, "cross-section_in_Mb_at_every_0.5_eV_from_528_eV": {"r²SCAN, whole hole": "0.00 0.00 0.00 0.00 0.00 0.00 0.00 0.01 0.04 0.12 0.23 0.37 0.61 0.83 1.03 1.14 1.08 1.00 0.85 0.80 0.79 0.77 0.77 0.72 0.66 0.66 0.67 0.67 0.61 0.52 0.52 0.56 0.50 0.42 0.38 0.35 0.33 0.31 0.30 0.28 0.29"}, "peaks_in_eV_(and_Mb)": {"r²SCAN, whole hole": "535.4 (1.14), 543.5 (0.56)", "r²SCAN, half a hole": "536.2 (1.16), 538.9 (0.99), 541.1 (0.89), 543.3 (0.75)", "LAK, whole hole": "535.5 (1.10), 543.5 (0.53)"}, "edge_eV": {"r²SCAN, whole hole": 533.09, "r²SCAN, half a hole": 533.27, "LAK, whole hole": 533.01}, "mean_energy_eV": {"r²SCAN, whole hole": 539.22, "r²SCAN, half a hole": 539.77, "LAK, whole hole": 539.18}}, {"O": "atom 88", "neighbours_(and_how_many_O_each_metal_has)": "Ga at 1.85 Å (5 O), Ga at 1.85 Å (4 O), Ga at 1.98 Å (5 O)", "initial-state_shift_in_r²SCAN_eV": 0.04, "cross-section_in_Mb_at_every_0.5_eV_from_528_eV": {"r²SCAN, whole hole": "0.00 0.00 0.00 0.00 0.00 0.00 0.01 0.04 0.09 0.16 0.30 0.53 0.81 1.08 1.23 1.11 0.90 0.91 1.02 0.98 0.80 0.66 0.57 0.55 0.64 0.69 0.68 0.59 0.45 0.37 0.38 0.38 0.31 0.27 0.27 0.30 0.33 0.33 0.33 0.33 0.30"}, "peaks_in_eV_(and_Mb)": {"r²SCAN, whole hole": "535.0 (1.23), 537.1 (1.03), 540.5 (0.69)", "r²SCAN, half a hole": "537.2 (1.25), 540.8 (0.95), 546.8 (0.39)", "LAK, whole hole": "535.0 (1.20), 536.8 (0.98), 540.5 (0.63), 546.2 (0.33)"}, "edge_eV": {"r²SCAN, whole hole": 532.85, "r²SCAN, half a hole": 533.05, "LAK, whole hole": 532.8}, "mean_energy_eV": {"r²SCAN, whole hole": 538.73, "r²SCAN, half a hole": 539.21, "LAK, whole hole": 538.69}}, {"O": "atom 116", "neighbours_(and_how_many_O_each_metal_has)": "Ga at 1.82 Å (4 O), In at 2.13 Å (5 O), In at 2.15 Å (6 O)", "initial-state_shift_in_r²SCAN_eV": -0.11, "cross-section_in_Mb_at_every_0.5_eV_from_528_eV": {"r²SCAN, whole hole": "0.00 0.00 0.00 0.00 0.00 0.01 0.04 0.11 0.25 0.64 1.16 1.28 1.00 0.73 0.58 0.51 0.44 0.43 0.47 0.53 0.63 0.71 0.76 0.82 0.84 0.77 0.66 0.53 0.43 0.38 0.40 0.43 0.41 0.39 0.36 0.34 0.32 0.33 0.33 0.31 0.27"}, "peaks_in_eV_(and_Mb)": {"r²SCAN, whole hole": "533.3 (1.31), 539.9 (0.85), 543.5 (0.43)", "r²SCAN, half a hole": "533.6 (1.22), 540.2 (1.09)", "LAK, whole hole": "533.3 (1.25), 539.9 (0.83)"}, "edge_eV": {"r²SCAN, whole hole": 532.0, "r²SCAN, half a hole": 531.93, "LAK, whole hole": 531.97}, "mean_energy_eV": {"r²SCAN, whole hole": 538.6, "r²SCAN, half a hole": 538.86, "LAK, whole hole": 538.59}}], "mean_spectrum_of_those_atoms": {"cross-section_in_Mb_at_every_0.5_eV_from_528_eV": {"r²SCAN, whole hole": "0.00 0.00 0.00 0.00 0.00 0.02 0.06 0.14 0.26 0.43 0.60 0.72 0.82 0.91 0.91 0.83 0.74 0.70 0.69 0.70 0.71 0.70 0.70 0.70 0.69 0.66 0.63 0.58 0.50 0.44 0.42 0.42 0.40 0.38 0.36 0.34 0.34 0.34 0.33 0.34 0.33", "r²SCAN, half a hole": "0.00 0.00 0.00 0.00 0.01 0.04 0.08 0.16 0.28 0.43 0.55 0.64 0.74 0.84 0.90 0.90 0.86 0.82 0.81 0.81 0.81 0.81 0.83 0.87 0.87 0.86 0.83 0.75 0.64 0.57 0.56 0.53 0.50 0.47 0.44 0.42 0.41 0.40 0.39 0.38 0.36", "LAK, whole hole": "0.00 0.00 0.00 0.00 0.01 0.03 0.07 0.15 0.27 0.43 0.59 0.70 0.81 0.88 0.88 0.82 0.75 0.69 0.66 0.67 0.67 0.66 0.66 0.66 0.66 0.64 0.60 0.56 0.49 0.44 0.42 0.41 0.39 0.38 0.36 0.34 0.34 0.33 0.33 0.33 0.32"}, "peaks_in_eV_(and_Mb)": {"r²SCAN, whole hole": "534.7 (0.92)", "r²SCAN, half a hole": "535.2 (0.91), 539.8 (0.87)", "LAK, whole hole": "534.7 (0.89)"}, "edge_eV": {"r²SCAN, whole hole": 531.96, "r²SCAN, half a hole": 531.89, "LAK, whole hole": 531.93}, "mean_energy_eV": {"r²SCAN, whole hole": 538.77, "r²SCAN, half a hole": 539.12, "LAK, whole hole": 538.75}}, "run_times": ["r²SCAN ground state, with core levels and field gradients, in VASP (180 atoms): 780 s on 16 vCPUs (AMD EPYC).", "r²SCAN single point with a core hole, and its absorption at that density, in VASP, 8 runs (180 atoms): 2,198 to 3,724 s each on 16 vCPUs (AMD EPYC, Intel Xeon).", "r²SCAN single point with half a core hole, and its absorption at that density, in VASP, 8 runs (180 atoms): 1,965 to 3,918 s each on 16 vCPUs (AMD EPYC, Intel Xeon).", "LAK single point with a core hole, and its absorption at that density, in VASP, 8 runs (180 atoms): 2,197 to 3,477 s each on 16 vCPUs (AMD EPYC, Intel Xeon).", "LAK ground state, with core levels and field gradients, in VASP (180 atoms): 977 s on 16 vCPUs (AMD EPYC)."]}